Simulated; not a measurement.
{"formula": "LaCeMo2O8", "space_group": "I-4", "property": "band gap", "method": {"name": "HSE06, without phonons or spin–orbit coupling", "program": "dft", "known_error": "In our one test on a magnet of a 4d or 5d metal HSE06's gap was about 2 eV wider than the measured one, and in 44 magnetic insulators of 3d metals it missed by 0.7 eV on average."}, "notes": ["The least direct gap is taken within one spin.", "An atomic sphere holds only a third to three quarters of a 4d or 5d ion's spin.", "Coordinates of k are in the reciprocal axes of the conventional cell.", "The remaining notes are on the crystal's structure and ground state.", "The gap in r²SCAN+U may be too narrow, but a U on Mo or W can also open a gap in a crystal that is really a metal.", "r²SCAN+U can choose the wrong magnetic order, or give one to a crystal that really has none."], "caution": "Some of these results are doubtful; see the notes after them.", "structure": {"cell": {"a": 5.392, "c": 11.606}, "sites": [["La", "2a", 0, 0, 0], ["Ce", "2c", 0, 0.5, 0.25], ["Mo", "2b", 0, 0, 0.5], ["Mo", "2d", 0, 0.5, 0.75], ["O", "8g", 0.1555, 0.2527, 0.4205], ["O", "8g", 0.1598, 0.7513, 0.8285]], "relaxed_in": "r²SCAN+U (U = 1 eV on Ce and 2.7 eV on Mo)", "starting_structure": "a calculated one from the Alexandria database"}, "values": {"band_gap_eV": 1.64, "gap_type": "indirect", "valence_top_at": "Γ", "conduction_bottom_at": "zone-boundary point k = (0, 0, 1)", "least_direct_gap_eV": 1.75, "least_direct_gap_at": "Γ", "sizes_of_the_largest_moments_within_atomic_spheres_μB": {"Ce": 0.96, "Mo": 0.46}}, "ground_state": {"method": "r²SCAN+U", "program": "dft", "energy_above_hull_meV_per_atom": 45, "band_gap_eV": 0.75, "magnetic_order": "ferromagnetic"}, "notes_on_the_results": {"notes": ["Both edges belong to the majority spin.", "HSE06 can hold up moments and open a false gap in a compound of a 4d or 5d metal that is really a metal, as many ruthenates and molybdates are."]}, "run_times": {"this_property": ["HSE06 single point (12 atoms, 4×4×4 k-mesh, spin-polarised): 2.4 min on 16 vCPUs (AMD EPYC)."]}}